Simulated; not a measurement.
{"formula": "K2EuGeSe5", "space_group": "P2_1/c", "property": "orbital make-up of the electronic states", "method": {"name": "r²SCAN+rVV10, with Löwdin's projections of the states", "program": "our DFT code", "known_error": "In our tests on 61 crystals, our DFT code and VASP agreed within 0.05 eV on a centre and 1 point on a share nine times in ten, but another choice of orbitals often changes a share by 10 to 60% of itself, and typically moves a centre by 0.1 eV, or by 0.3 for an early metal's d and 0.7 for a metal's p."}, "notes": ["Our DFT code projects the states on free atoms' orbitals, made orthogonal by Löwdin's method, and our own script averages over energy, so counts and shares are approximate.", "A shell's centre is the mean energy of the middle 80% of its filled states, over all its element's atoms, and its marks are the means around their 10% and 90% points. Its count includes its share of the bonds, so a formally empty shell has one too.", "Energies are from the valence-band top, and states are counted down to −12 eV, or −17 for K 3p, Eu 5d, Ge 4s, Ge 4p and Se 4p. A shell may have gaps between its marks, so its centre is a mean and needn't be a level. Weight in a distant band can pull a mark far out, and the centre too.", "The shares of the highest filled and the lowest empty state are means over any states that are degenerate with them. Those within 0.3 eV can differ, since a flatter band nearby can outweigh that state.", "The rest of the states lies in shells that aren't named, such as most elements' outer s, or in no orbital, as between the atoms. Most metals' empty p shells aren't projected on, so their neighbours' counts and shares take in part of that weight.", "The d shell of Eu is wide enough to take in part of the neighbours' states, so its weight in the filled states can be too high.", "These states are calculated without spin–orbit coupling, which would split Eu 4f and Se 4p.", "The remaining notes are on the crystal's structure and ground state.", "r²SCAN can make the volume of a compound of divalent Eu 5% too small.", "r²SCAN puts europium's filled 4f states too high, so the real gap may be much wider than r²SCAN's.", "r²SCAN+rVV10 can choose the wrong magnetic order, or give one to a crystal that really has none."], "caution": "The crystal's structure or ground state is in some doubt; see the notes after the results.", "values": {"filled_shells": {"K 3p": {"electrons_per_atom": 6.0, "centre_eV": -15.28, "lower_mark_eV": -15.5, "upper_mark_eV": -14.9}, "Eu 5d": {"electrons_per_atom": 1.4, "centre_eV": null, "lower_mark_eV": null, "upper_mark_eV": -2.3}, "Eu 4f": {"electrons_per_atom": 6.9, "centre_eV": -0.11, "lower_mark_eV": -0.2, "upper_mark_eV": 0.0}, "Ge 4s": {"electrons_per_atom": 1.3, "centre_eV": -10.92, "lower_mark_eV": -15.6, "upper_mark_eV": -8.1}, "Ge 4p": {"electrons_per_atom": 2.3, "centre_eV": null, "lower_mark_eV": null, "upper_mark_eV": -4.1}, "Se 4p": {"electrons_per_atom": 4.6, "centre_eV": -3.64, "lower_mark_eV": -6.3, "upper_mark_eV": -2.3}}, "shares_within_0.3_eV_of_the_valence_band_top_percent": {"Eu 4f": 97, "Se 4p": 2}, "shares_within_0.3_eV_of_the_conduction_band_bottom_percent": {"Se 4p": 54, "Ge 4s": 20, "Eu 5d": 5, "Eu 4f": 4, "Ge 4p": 3, "the rest": 15}, "shares_of_the_highest_filled_state_percent": {"Eu 4f": 96, "Se 4p": 3, "Eu 5d": 1, "the rest": 1}, "shares_of_the_lowest_empty_state_percent": {"Se 4p": 46, "Ge 4s": 12, "Eu 4f": 11, "Eu 5d": 4, "Ge 4p": 2, "the rest": 24}, "other_spins_edge_below_the_valence_band_top_eV": 1.89, "other_spins_edge_above_the_conduction_band_bottom_eV": 0.02, "top_and_bottom_have_opposite_spins": false}, "structure": {"cell": {"a": 11.747, "b": 9.885, "c": 8.801, "beta": 90.51}, "sites": [["K", "4e", 0.0417, 0.2042, 0.0223], ["K", "4e", 0.1985, 0.5496, 0.8705], ["Eu", "4e", 0.4844, 0.2283, 0.1029], ["Ge", "4e", 0.2525, 0.0175, 0.7985], ["Se", "4e", 0.0687, 0.5123, 0.1979], ["Se", "4e", 0.2531, 0.6425, 0.5037], ["Se", "4e", 0.2894, 0.2425, 0.8662], ["Se", "4e", 0.4066, 0.537, 0.1355], ["Se", "4e", 0.4181, 0.5649, 0.67]], "relaxed_in": "r²SCAN+rVV10", "starting_structure": "a measured one from the Crystallography Open Database"}, "ground_state": {"method": "r²SCAN+rVV10", "program": "our DFT code", "energy_above_hull_meV_per_atom": 17, "magnetic_order": "ferromagnetic", "kind_of_order_is_decided_in_this_method": false}, "notes_on_the_results": {"notes": ["Part of Eu 5d lies far down, among the s bands, which pull its lower mark down to −14.4 eV, and can pull its centre too, which comes out at −5.42 eV, so neither is given as a value.", "Part of Ge 4p lies far down, among the s bands, which pull its lower mark down to −14.1 eV, and can pull its centre too, which comes out at −7.02 eV, so neither is given as a value.", "The highest energy at which K 3p holds most of the states is −14.91 eV, with no empty range between that and the next filled states.", "The remaining notes are on the crystal's structure and ground state.", "The magnetic order is undecided, since the lowest states are too close to rank with confidence."]}, "run_times": {"this_property": ["Our DFT code, r²SCAN+rVV10 single point with density of states (36 atoms, 36 k-points, 210-point k-mesh for the density of states, spin-polarised): 11 min on 16 vCPUs (AMD EPYC)."]}}